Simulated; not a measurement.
{"formula": "Y4IrAg3", "space_group": "R-3m", "property": "relaxed structure and formation energy", "method": {"name": "r²SCAN", "program": "dft", "known_error": "On alloys and other crystals with few anions or none in our tests, it missed measured formation enthalpies by 0.05 eV per atom and volumes by 1.5% on average. Its competing phases and elements may have used any of our builds. Put on one zero, their energies agreed within 0.13 meV per atom in nine of ten, but about one magnetic run in fifty ended in another state."}, "notes": ["A learned potential took the relaxation's first steps, and DFT finished it. No distortion of lower symmetry was looked for, except any that an order of spins or orbitals brings, so the crystal may be unstable against one.", "The values with spin–orbit coupling rest on a further run, with no atom moved. All the others leave it out.", "The hull is built from a list of measured and predicted phases of these elements, in the same method. Most of those were relaxed by a learned potential and then loosely by DFT, which in a few left the potential's cell as it was.", "In our tests the cohesive energies of 22 transition metals missed by 0.4 eV per atom on average, and a compound carries its elements' errors in proportion.", "The states at the Fermi level are averaged over about 0.1 eV.", "A label such as Y1 counts that element's sites, in the structure's order.", "The formation energy is relative to hcp Y (ferromagnetic in r²SCAN, unlike the real metal; the moments lower that metal by about 40 meV per Y atom), fcc Ir and fcc Ag.", "Our list of phases has no other structure of this formula, so none was compared."], "values": {"formation_energy_eV_per_atom": -0.493, "energy_above_hull_meV_per_atom": 0, "cohesive_energy_eV_per_atom": 4.52, "band_gap_eV": 0.0, "states_at_fermi_level_per_eV_per_atom": 0.69, "unenhanced_sommerfeld_coefficient_mJ_per_K2_per_mol_of_atoms": 1.62, "density_g_per_cm3": 7.96, "volume_Å3_per_atom": 22.72, "magnetic_order": "none", "formation_energy_with_spin_orbit_eV_per_atom": -0.49, "band_gap_with_spin_orbit_eV": 0.0, "states_at_fermi_level_with_spin_orbit_per_eV_per_atom": 0.67, "dimensions_of_bonding": 3, "is_polar": false, "nearest_neighbours_Å": {"Y–Ir": 2.91, "Y–Ag": 3.01}, "neighbours": {"Y1": "1 Ir at 2.91 Å, 7 Ag (3 at 3.01, 1 at 3.11 and 3 at 3.15 Å) and 3 Y at 3.55 Å", "Y2": "3 Ir at 3.05 Å, 5 Ag (1 at 3.07, 3 at 3.20 and 1 at 3.22 Å) and 6 Y (3 at 3.41 and 3 at 3.55 Å)", "Ir": "8 Y (2 at 2.91 and 6 at 3.05 Å) [cube]", "Ag1": "8 Y (6 at 3.15 and 2 at 3.22 Å) and 6 Ag at 3.49 Å", "Ag2": "8 Y at 3.01 to 3.20 Å and 3 Ag at 3.49 Å"}, "shortest_distances_of_other_pairs_Å": {"Ir–Ag": 3.65}, "lowest_mixture_of_other_formulas": [{"formula": "Y6IrAg5", "space_group": "Cmmm", "share_of_atoms": 0.682, "formation_energy_eV_per_atom": -0.435, "structure_is_from": "Alexandria"}, {"formula": "Y5Ir3", "space_group": "P4/ncc", "share_of_atoms": 0.182, "formation_energy_eV_per_atom": -0.832, "structure_is_from": "the Materials Project"}, {"formula": "YAg2", "space_group": "I4/mmm", "share_of_atoms": 0.136, "formation_energy_eV_per_atom": -0.315, "structure_is_from": "the Materials Project"}], "energy_above_that_mixture_meV_per_atom": -2}, "structure": {"cell": {"a": 5.056, "c": 24.624}, "sites": [["Y", "6c", 0, 0, 0.1181], ["Y", "6c", 0, 0, 0.3693], ["Ir", "3a", 0, 0, 0], ["Ag", "3b", 0, 0, 0.5], ["Ag", "6c", 0, 0, 0.2444]], "relaxed_in": "r²SCAN", "before_relaxation": {"source": "a guess, made by putting other elements into another crystal's structure, and relaxing or resizing it with learned potentials", "space_group": "R-3m", "cell": {"a": 5.051, "c": 24.669}, "sites": [["Y", "6c", 0, 0, 0.1182], ["Y", "6c", 0, 0, 0.3693], ["Ir", "3a", 0, 0, 0], ["Ag", "3b", 0, 0, 0.5], ["Ag", "6c", 0, 0, 0.2458]]}}, "notes_on_the_results": {"notes": ["The relaxed crystal is itself among the listed phases, one built by analogy with a form of Y₄Ag₃In.", "No lower state came from starting with parallel or opposed spins."]}, "run_times": {"relaxation_and_ground_state": ["The learned potential PET-MAD, first guess at the structure, which DFT may not use (8 atoms): 14 s on 4 vCPUs (AMD EPYC).", "r²SCAN single point, 11 runs: from 7 s (8 atoms, 196 k-points, light settings) to 28 s (16 atoms, 98 k-points, spin-polarised, light settings) on 4 vCPUs (AMD EPYC), summing to 2.9 min.", "r²SCAN relaxation (8 atoms, 242 k-points, 5 steps): 8 s on 16 vCPUs (AMD EPYC).", "r²SCAN single point with band energies (8 atoms, 256 k-points, bands at 150 k-points): 9 s on 16 vCPUs (AMD EPYC).", "r²SCAN single point with density of states (8 atoms, 108 k-points, 864-point k-mesh for the density of states): 16 s on 4 vCPUs (AMD EPYC).", "r²SCAN+SOC single point with density of states (8 atoms, 108 k-points, 864-point k-mesh for the density of states): 14 s on 16 vCPUs (AMD EPYC).", "Together these used 22 vCPU-minutes."]}}